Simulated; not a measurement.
{"formula": "Fe5Co3", "space_group": "P4/mmm", "property": "phonon-limited electrical resistivity", "method": {"name": "Harmonic phonons and their coupling to each spin's electrons by linear response in PBEsol, without spin–orbit coupling, and then the Boltzmann equation with the spins held in the ground state's order, whose result our own script scales to the converged plasma energies", "program": "dft", "known_error": "It leaves out magnons and disorder of the spins, and in our tests it gave 0.24 to 0.79 times the measured resistivities of seven magnets that are ordered at 300 K, and Fe's current a polarisation of 21%, against 77% measured in a film (arXiv:2412.20531)."}, "notes": ["Its metals are perfectly ordered here, and a real alloy of them may not be. The resistivity is the ordered model's. Scattering by disorder is left out, and can far outweigh the phonons', so the disordered alloy's may be many times higher.", "The mesh of phonons stands for a supercell 11 Å wide.", "The resistivity that is given without an axis is the inverse of the conductivity's mean over directions, any mean free path is a mean too, and each plasma energy a root mean square.", "The current is shared between the spins by Ziman's formula, as if only phonons scattered, and no collision flipped a spin.", "Magnons and disorder of the spins are left out. They add to the resistivity and mix the two spins' currents, the more so the nearer the ordering temperature is, which isn't calculated here.", "A magnet's phonons are interpolated plainly, with no correction from the mesh for the Fermi surface, which can put λ a fifth or more off.", "These numbers are for spins that are held in order, which can itself make directions differ. If the real crystal orders only below 300 K, or not at all, then at 300 K its current isn't polarised, and any disordered moments may scatter more than the phonons do.", "It's in PBEsol since we don't run r²SCAN's linear response on magnets.", "The remaining notes are on the crystal's structure and ground state.", "r²SCAN can give a metal moments that are too large, or that the real one lacks, and can choose the wrong order."], "caution": "Some of these results are doubtful; see the notes after them.", "values": {"resistivity_300K_microohm_cm": 2.5, "resistivity_by_axis_300K_microohm_cm": {"a": 2.6, "c": 2.5}, "current_weighted_mean_free_path_300K_nm": 59, "currents_spin_polarisation_towards_the_majority_percent": 91, "carriers_by_spin": {"majority": {"plasma_energy_eV": 5.0, "states_at_fermi_level_per_eV_per_atom": 0.16, "electron_phonon_coupling_lambda": 0.067, "transport_electron_phonon_coupling": 0.061}, "minority": {"plasma_energy_eV": 2.1, "states_at_fermi_level_per_eV_per_atom": 0.24, "electron_phonon_coupling_lambda": 0.2, "transport_electron_phonon_coupling": 0.23}}}, "structure": {"cell": {"a": 5.686, "c": 2.825}, "sites": [["Fe", "1a", 0, 0, 0], ["Fe", "4k", 0.2514, 0.2514, 0.5], ["Co", "1c", 0.5, 0.5, 0], ["Co", "2f", 0, 0.5, 0]], "relaxed_in": "r²SCAN", "starting_structure": "a calculated one from the Alexandria database"}, "ground_state": {"method": "r²SCAN", "program": "dft", "energy_above_hull_meV_per_atom": 0, "magnetic_order": "ferromagnetic"}, "notes_on_the_results": {"notes": ["The values aren't for the structure given, but for the one to which it relaxes again in PBEsol, where its volume is 3.4% smaller. The moments within its atoms' spheres are 9% below the ground state's, and its net moment is 18.20 μB per formula unit, against the ground state's 19.22.", "Any mean free path isn't scaled to the converged plasma energies, and its convergence wasn't checked. With an eighth of the points on the mesh for the Fermi surface, the resistivity differs by up to 19%. For any spin that carries much of the current, the full mesh's density of states is within 3% of the converged one. The phonons' own mesh wasn't refined. At q = (0, 0, 0.5), q = (0.5, 0, 0) and q = (0.5, 0.5, 0.5) in the reciprocal axes of the cell that is given, where a distortion would double the primitive cell, the phonons are merely interpolated, so an instability there could be missed."]}, "run_times": {"this_property": ["PBEsol single point, 2 runs (8 atoms, spin-polarised): 4 s (90 k-points) and 11 s (980 k-points) on 4 vCPUs (AMD EPYC).", "PBEsol relaxation (8 atoms, 400 k-points, spin-polarised, 6 steps): 13 s on 4 vCPUs (AMD EPYC).", "PBEsol DFPT electron–phonon coupling with its ground state and Boltzmann resistivity (8 atoms, 324 k-points, 12-point q-mesh, 6,144-point fine k- and q-mesh, spin-polarised): 38 min on 60 vCPUs (Intel Xeon).", "Together these used 38 vCPU-hours."]}}